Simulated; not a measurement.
{"formula": "Ba3Ca3As4P2", "space_group": "P-62m", "property": "lattice thermal conductivity", "of": {"temperature_K": 600}, "method": {"name": "the phonons' Boltzmann equation with three-phonon, four-phonon and isotope scattering, and wave-like tunnelling between branches, on forces from r²SCAN+rVV10", "program": "The DFT code, phono3py 4.13 and FourPhonon 1.3, with our own scripts for the force constants", "known_error": "In our tests near 300 K, some in PBEsol, crystals that were too anharmonic for this method or had imaginary modes came out at 0.3 to 4 times the measured value."}, "notes": ["Ba and Ca are ordered here on sites with like surroundings, over which a real sample may mix them at random. The conductivity is the ordered model's. Scattering by disorder is left out, so the disordered alloy's may be several times lower, above all where it mixes unlike masses.", "Wavevectors q are in the reciprocal axes of the conventional cell."], "caution": "Some of these results are doubtful; see the notes after them.", "values": {"conductivity_W_per_m_K": null}, "structure": {"cell": {"a": 8.148, "c": 6.315}, "sites": [["Ba", "3f", 0.3578, 0, 0], ["Ca", "3g", 0.6937, 0, 0.5], ["As", "4h", "1/3", "2/3", 0.3065], ["P", "2e", 0, 0, 0.1889]], "relaxed_in": "r²SCAN+rVV10", "starting_structure": "a calculated one from the Open Quantum Materials Database"}, "ground_state": {"method": "r²SCAN+rVV10", "program": "dft", "energy_above_hull_meV_per_atom": 65, "magnetic_order": "none"}, "notes_on_the_results": {"notes": ["The conductivity isn't settled, since at 600 K the calculated widths of its phonons are on average 8.2% of their frequencies, and we trust this perturbation theory only up to 8%. The fitted force constants give no imaginary phonon.", "The solution itself came to 0.80 W/(m K), as a mean over directions. That and the figures below may be far off, and count as no values. In our tests, crystals that were too anharmonic mostly came out at 0.4 to 0.9 times their measured conductivities, but CuI at 4 times. The force constants were fitted to the forces in 90 randomly displaced supercells, with Born charges found by perturbation theory with r²SCAN.", "By direction, the solution came to 0.82 W/(m K) in the plane of a and b, and 0.76 along c.", "The heat capacity is 1.35 MJ/(m³ K). In displacements as large as classical thermal motion's, the cubic forces are 29% of the harmonic ones. The strongest bonds set that figure, which says little of a loosely held atom. Over all the modes, most of which carry little heat, the phonons' widths are on average 8.2% of their frequencies. Four-phonon collisions make 14% of the scattering of those that carry the heat.", "Half of the heat is carried by phonons below 37 cm⁻¹, and nine tenths below 83, in a spectrum that reaches 302 and whose widest gap runs from 270 to 295. Half is carried by free paths of over 13 nm, in modes that hold 0.56% of the heat capacity. Half is carried by phonons that are faster than 2.2 km/s, and half by those that live longer than 4.9 ps. These medians follow whichever modes still carry the heat, so more scattering can raise them.", "By frequency, in steps of 20 cm⁻¹ from zero, the shares of the heat are 19, 36, 22, 12, 3, 2 and 2%, with 3% above 140. By branch, counted from the lowest at each wavevector, the first 6 carry 22, 22, 36, 2, 2 and 2%, and the other 30 together 14%.", "These are the 8 modes with the largest shares of the heat on this mesh of 891 wavevectors, each with its number of equivalent wavevectors, its frequency, speed and lifetime, and their joint share: branch 3 at q = (1/9, 0, 0), ×6, 22 cm⁻¹, 4.1 km/s, 27 ps, 9.7%; branch 2 at q = (1/9, 0, 1/11), ×12, 16 cm⁻¹, 2.2 km/s, 36 ps, 6.7%; branch 1 at q = (1/9, 0, 0), ×6, 12 cm⁻¹, 2.2 km/s, 58 ps, 6.4%; branch 3 at q = (0, 0, 1/11), ×2, 21 cm⁻¹, 4.3 km/s, 37 ps, 5.1%; branch 3 at q = (1/9, 0, 1/11), ×12, 30 cm⁻¹, 4.0 km/s, 4.8 ps, 2.9%; branch 3 at q = (1/9, 1/9, 0), ×6, 37 cm⁻¹, 4.0 km/s, 8.5 ps, 2.2%; branch 1 at q = (1/9, 0, 1/11), ×12, 16 cm⁻¹, 2.2 km/s, 12 ps, 2.2%; branch 3 at q = (2/9, 0, 0), ×6, 42 cm⁻¹, 3.8 km/s, 8.5 ps, 1.8%. The modes nearest Γ also stand for the longer waves that the mesh misses, so their shares, and those of the lowest frequencies, depend on the mesh.", "It would be 14% higher without four-phonon scattering, the same with one isotope of each element, and the same by relaxation times, which treat every collision as resisting the flow. Tunnelling between modes gives 20% of it, or 0.16 W/(m K), which is left out of the shares of the heat above. Our own correction for the longest sound waves, which phono3py's mesh samples poorly, gives 12% of the conductivity. In grains of 100 nm, whose walls scatter every phonon, it is 0.64 W/(m K), or 80% as much. That includes 0.16 W/(m K) of tunnelling, which was calculated again with the walls' scattering added to the modes' widths. Of the heat in those grains, tunnelling aside, half is carried below 42 cm⁻¹ and nine tenths below 101, and the lowest three branches carry 74%. With tunnelling, the conductivity within such a grain is 0.65 W/(m K) along a, 0.65 along b and 0.62 along c. Tunnelling isn't calculated again for the mean values without four-phonon scattering and with one isotope of each element, but is held at 0.16 W/(m K).", "By the fitted force constants, the lowest optical mode at Γ is 69 cm⁻¹, with 50% of its kinetic energy on As and 49% on Ba; and the lowest mode of the waves that double the cell, at A, is 46 cm⁻¹, moving the atoms mostly perpendicular to c, with 54% of its kinetic energy on Ba and 37% on As. A mode can be low because its atoms are heavy, so these shares needn't show which atom is held most loosely.", "At 600 K its phonons are strongly damped. Heat then also shifts their frequencies, which is left out, and can change the value by a third or more.", "A separate calculation of its harmonic spectrum, by frozen waves, found no imaginary mode at its own wavevectors.", "The remaining notes are on the crystal's structure and ground state.", "At its size, the gap in r²SCAN+rVV10 is typically 20 to 40% too narrow, by our tests, and can be under half the real one."]}, "run_times": {"this_property": ["Drawing of randomly displaced supercells: 1 s on 4 vCPUs (Intel Xeon).", "r²SCAN+rVV10 single point, 94 runs: from 8 s (36 atoms, 6 k-points) to 36 s (60 atoms, 12 k-points) on 16 vCPUs (AMD EPYC), summing to 25 min.", "r²SCAN DFPT permittivity and Born charges with their ground state (12 atoms, 80 k-points, 288-point k-mesh for the density and further k-points of its own for the field's response): 52 s on 16 vCPUs (AMD EPYC).", "phono3py and FourPhonon, phonon Boltzmann transport with three-phonon scattering and randomly sampled four-phonon processes, after a fit of force constants to given forces (12 atoms, 891 three-phonon q-points): 3.7 min on 16 vCPUs (AMD EPYC).", "Together these used 7.8 vCPU-hours."]}}